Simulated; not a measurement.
{"formula": "Tb3Co2Ge3", "space_group": "Cmcm", "property": "orbital make-up of the electronic states", "method": {"name": "r²SCAN, with Löwdin's projections of the states", "program": "our DFT code", "known_error": "In our tests on 61 crystals, our DFT code and VASP agreed within 0.05 eV on a centre and 1 point on a share nine times in ten, but another choice of orbitals often changes a share by 10 to 60% of itself, and typically moves a centre by 0.1 eV, or by 0.3 for an early metal's d and 0.7 for a metal's p."}, "notes": ["Our DFT code projects the states on free atoms' orbitals, made orthogonal by Löwdin's method, and our own script averages over energy, so counts and shares are approximate.", "A shell's centre is the mean energy of the middle 80% of its filled states, over all its element's atoms, and its marks are the means around their 10% and 90% points. Its count includes its share of the bonds, so a formally empty shell has one too.", "Energies are from the Fermi level, and states are counted down to −12 eV, or −17 for Tb 5d, Ge 4s and Ge 4p. A shell may have gaps between its marks, so its centre is a mean and needn't be a level. Weight in a distant band can pull a mark far out, and the centre too.", "Densities of states are of both spins, and are converged to about 5%, except beside narrow peaks and in dips. Those at the Fermi level are averaged over about 0.1 eV, so beside a steep edge they take in its tail.", "The rest of the states lies in shells that aren't named, such as most elements' outer s, or in no orbital, as between the atoms. Most metals' empty p shells aren't projected on, so their neighbours' counts and shares take in part of that weight.", "The d shell of Tb is wide enough to take in part of the neighbours' states, so its weight in the filled states and at the Fermi level can be too high.", "The remaining notes are on the crystal's structure and ground state.", "Tb is calculated as trivalent, with its 4f electrons held in the core, so their moment and levels are left out. Its PAW file is pslibrary's, regenerated with an added f projector that was set by agreement with VASP.", "r²SCAN puts the magnetic metals Cr, Fe and Co too low in energy beside many of their compounds, so one that has been made can seem unstable, most of all where that element is among its competing phases.", "r²SCAN can give a metal moments that are too large, or that the real one lacks, and can choose the wrong order."], "values": {"filled_shells": {"Tb 5d": {"electrons_per_atom": 2.2, "centre_eV": -2.35, "lower_mark_eV": -7.3, "upper_mark_eV": -0.5}, "Co 3d": {"electrons_per_atom": 7.8, "centre_eV": -1.92, "lower_mark_eV": -3.4, "upper_mark_eV": -0.6}, "Ge 4s": {"electrons_per_atom": 1.4, "centre_eV": -8.82, "lower_mark_eV": -10.2, "upper_mark_eV": -5.7}, "Ge 4p": {"electrons_per_atom": 3.1, "centre_eV": -2.73, "lower_mark_eV": -4.8, "upper_mark_eV": -0.8}}, "states_at_the_fermi_level_per_eV_per_atom": 0.32, "mean_states_per_eV_per_atom_in_ranges_from_the_fermi_level": {"−1.5 to 0 eV": 0.92, "−0.3 to 0 eV": 0.34, "0 to 0.3 eV": 0.3, "0 to 1.5 eV": 0.57}, "shares_at_the_fermi_level_percent": {"Co 3d": 40, "Tb 5d": 35, "Ge 4p": 18, "Ge 4s": 1, "the rest": 5}, "states_at_the_fermi_level_per_eV_per_atom_of_its_element": {"Tb 5d": 0.3, "Co 3d": 0.52, "Ge 4s": 0.011, "Ge 4p": 0.16}}, "structure": {"cell": {"a": 4.197, "b": 10.476, "c": 13.961}, "sites": [["Tb", "4c", 0, 0.1363, 0.25], ["Tb", "8f", 0, 0.4153, 0.1096], ["Co", "8f", 0, 0.29, 0.5866], ["Ge", "4c", 0, 0.8327, 0.25], ["Ge", "8f", 0, 0.1218, 0.0411]], "relaxed_in": "r²SCAN", "starting_structure": "a calculated one from the Materials Project"}, "ground_state": {"method": "r²SCAN", "program": "our DFT code", "energy_above_hull_meV_per_atom": 13, "magnetic_order_without_4f_moments": "antiferromagnetic"}, "notes_on_the_results": {"notes": ["Within 1.5 eV of the Fermi level the density of states, per eV and atom and averaged over about 0.1 eV, is highest (1.76) at −0.85 eV. It stays above half of that from −1.08 to −0.43 eV. Within 1.5 eV of the Fermi level it is lowest (0.29) at the upper end of that range."]}, "run_times": {"this_property": ["Our DFT code, r²SCAN single point with density of states (32 atoms, 108 k-points, 560-point k-mesh for the density of states, spin-polarised): 5.3 min on 16 vCPUs (AMD EPYC)."]}}